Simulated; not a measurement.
{"formula": "Ag2MgSiSe4", "space_group": "I-42m", "property": "effective masses", "method": {"name": "r²SCAN+rVV10 without spin–orbit coupling or phonons, as the bare bands' conductivity masses, averaged over each edge's carriers at 300 K", "program": "The DFT code and BoltzTraP2 26.3.1", "known_error": "In our tests against HSE06 with spin–orbit coupling, r²SCAN's mean masses were 8% off for the electrons of 12 semiconductors and 13% off for the holes of nine, which were mostly too light."}, "notes": ["A carrier's mass is the harmonic mean over directions.", "The distance to the next band is the least at one k-point, among the states within 0.1 eV of the edge.", "Coordinates of k are in the reciprocal axes of the conventional cell.", "The remaining notes are on the crystal's structure and ground state.", "r²SCAN+rVV10 puts Cu's and Ag's filled d levels too high, so such a compound's gap is typically 0.6 to 1.1 eV too narrow, and can close."], "caution": "Some of these results are doubtful; see the notes after them.", "values": {"electron_mass_mₑ": 0.18, "electron_masses_by_direction_mₑ": {"in the ab plane": 0.17, "along c": 0.2}, "electron_density_of_states_mass_mₑ": 0.17, "effective_density_of_conduction_states_at_300_K_per_cm3": 1.8e+18, "conduction_bottom_at": "Γ", "distance_to_the_next_conduction_band_eV": 1.43, "hole_mass_mₑ": 1.1, "hole_masses_by_direction_mₑ": {"in the ab plane": 0.77, "along c": 5.2}, "hole_density_of_states_mass_mₑ": 2.8, "effective_density_of_valence_states_at_300_K_per_cm3": 1.2e+20, "valence_top_at": "zone-boundary point k = (0.5, 0.5, 0)", "distance_to_the_next_valence_band_eV": 0.0}, "structure": {"cell": {"a": 5.743, "c": 12.034}, "sites": [["Ag", "4d", 0, 0.5, 0.25], ["Mg", "2a", 0, 0, 0], ["Si", "2b", 0, 0, 0.5], ["Se", "8i", 0.2267, 0.2267, 0.3874]], "relaxed_in": "r²SCAN+rVV10", "starting_structure": "a calculated one, made by putting other elements into a structure from the Materials Project or the Crystallography Open Database and relaxing it with the learned potential PET-OMat"}, "ground_state": {"method": "r²SCAN+rVV10", "program": "dft", "energy_above_hull_meV_per_atom": 55, "magnetic_order": "none"}, "notes_on_the_results": {"notes": ["With spin–orbit coupling the valence top is at Γ, so the holes' masses may differ from these."]}, "run_times": {"this_property": ["r²SCAN+rVV10 single point with band energies, 2 runs (8 atoms, 75 k-points): 12 s (bands at 30 k-points) and 18 s (bands at 63 k-points) on 4 vCPUs (AMD EPYC).", "r²SCAN+rVV10 single point with band energies, 4 runs (8 atoms, 75 k-points): from 14 s to 19 s (both of those: bands at 320 k-points) on 16 vCPUs (AMD EPYC), summing to 67 s.", "BoltzTraP2, band interpolation and Boltzmann transport (8 atoms, 3 bands, 488 irreducible k-points): 11 s on 4 vCPUs (AMD EPYC).", "Together these used 21 vCPU-minutes."]}}